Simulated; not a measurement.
{"formula": "Ba2IrTaO6", "space_group": "Fm-3m", "property": "refractive index and optical absorption", "method": {"name": "r²SCAN by independent particles, moved to HSE06's gap, without excitons, local fields, phonons or spin–orbit coupling", "program": "dft", "known_error": "In our tests on 54 crystals with direct gaps over 1.2 eV, it missed the refractive index measured below the gap by 3% on average, while Abbe numbers were about a quarter too high, and absorption near the edge was often only half the measured."}, "notes": ["If p, d or f levels of Ir form a band edge, spin–orbit coupling mixes them, which can brighten a weak or forbidden transition, though not one that parity forbids.", "If this gap lies between the filled and the empty d levels of Ir, excitations within that shell can absorb light far below it.", "The onsets share the error of HSE06's gap. We have no test on such crystals, and in our tests on nine compounds of Pd, Pt or Ir without moments, none an oxide, fluoride or chloride, HSE06 missed the measured gap by 0.3 eV on average, either way.", "The remaining notes are on the crystal's structure and ground state.", "In our tests on compounds of Rh, Ir, Pd, Pt or Au with oxygen or a halogen, the gap in r²SCAN was typically 30 to 50% narrower than HSE06's, which may itself be too wide.", "With spin–orbit coupling a gap in r²SCAN is usually too narrow, so it needn't be nearer the real one than the gap without."], "caution": "Some of these results are doubtful; see the notes after them.", "structure": {"cell": {"a": 8.116}, "sites": [["Ba", "8c", 0.25, 0.25, 0.25], ["Ir", "4a", 0, 0, 0], ["Ta", "4b", 0.5, 0.5, 0.5], ["O", "24e", 0.255, 0, 0]], "relaxed_in": "r²SCAN", "starting_structure": "a calculated one from the Alexandria database"}, "values": {"refractive_index_at_long_wavelengths": 2.29, "electronic_permittivity": 5.22, "refractive_index_at_589_nm": 2.36, "abbe_number": 23, "onset_of_direct_absorption_at_1_per_μm_eV": 3.9, "onset_above_band_gap_eV": 0.64, "onset_of_direct_absorption_at_10_per_μm_eV": 4.67, "direct_absorption_at_589_nm_per_μm": 0, "efficiency_of_an_ideal_solar_cell_0.5_μm_thick_by_direct_absorption_percent": 0.6}, "ground_state": {"method": "r²SCAN", "program": "dft", "energy_above_hull_meV_per_atom": 16, "magnetic_order": "none"}, "notes_on_the_results": {"notes": ["Every transition is moved up by 1.34 eV, which makes the least direct gap 3.27 eV, as in HSE06. That is also its band gap, to within 0.02 eV.", "The transition across r²SCAN's least direct gap, at X, is forbidden or nearly so: its Kane energy 2|p|²/m is under 0.01 eV. The first transition at that point whose mean Kane energy is 1 eV or more lies 3.00 eV higher.", "Direct absorption that is under 1 per μm, but can still matter in a thick piece, begins at the least direct gap of 3.27 eV.", "Up to 10 eV, the mean ε₂, smoothed, has peaks of 13 at 4.9 eV and 8.9 at 7.5 eV.", "Spin–orbit coupling, which is left out, narrows the least direct gap by 0.09 eV, and may move the onsets by as much."]}, "run_times": {"this_property": ["HSE06 single point (10 atoms, 4×4×4 k-mesh): 10 s on 16 vCPUs (AMD EPYC).", "r²SCAN single point with independent-particle optics, 2 runs (10 atoms, 5×5×5 k-mesh): 7 s (1 k-point for the optics, 35 empty bands) and 60 s (50 empty bands) on 4 vCPUs (AMD EPYC).", "Together these used 7.1 vCPU-minutes."]}}